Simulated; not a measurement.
{"formula": "K3NaPa2Te6", "space_group": "C2/m", "property": "electric field gradients and quadrupole couplings", "method": {"name": "r²SCAN+rVV10", "program": "dft", "known_error": "In our tests on 74 crystals, none a known magnet or with a U, 83 quadrupole couplings lay typically 10% from the measured ones, but small ones can be far off, and in four salts with nearly degenerate d orbitals Fe's Mössbauer splittings were mostly 1.6 to 3 times too large."}, "notes": ["The gradients are for atoms at rest. Vzz is the tensor's principal value of largest size. A coupling is the size of eQVzz/h, for the isotope's tabulated quadrupole moment Q (Stone, IAEA, INDC(NDS)-0833, 2021). A site's number counts its element's sites in the structure's order.", "Spin–orbit coupling is left out, which can move the gradients at and beside Pa and Te. In our tests it moved some heavy elements' by next to nothing, and Bi's in Bi₂Se₃ by over half.", "The gradients are those of the magnetic state, whose order, uneven filling of the orbitals or slight distortion can give a site a gradient or an asymmetry that the structure's symmetry forbids. Where it makes a site's atoms differ, the largest is given. An NQR line leaves out the hyperfine field of that order, which would split it.", "The remaining notes are on the crystal's structure and ground state.", "Few compounds of Pa have been made, so a missing competing phase is likelier than usual.", "A partly filled 5f shell has several states in r²SCAN, and a calculation can end in one that is up to 0.1 eV per atom above the lowest, with another gap and another ranking of the magnetic orders.", "Spin–orbit coupling, which is left out, splits the 5f bands of protactinium, and may change the band gap markedly.", "With moments on an open 5f shell, the gap in r²SCAN+rVV10 was typically one to two thirds of HSE06's in our tests, both without spin–orbit coupling, which may narrow them.", "r²SCAN+rVV10 can choose the wrong magnetic order, or give one to a crystal that really has none."], "caution": "The crystal's structure or ground state is in some doubt; see the notes after the results.", "values": {"sites": {"K1": {"Vzz_1e21_V_per_m2": -1.31, "asymmetry": 0.0, "isotope": "39K", "quadrupole_coupling_size_MHz": 1.91, "highest_NQR_line_MHz": 0.954}, "K2": {"Vzz_1e21_V_per_m2": -0.94, "asymmetry": 0.4, "isotope": "39K", "quadrupole_coupling_size_MHz": 1.37, "highest_NQR_line_MHz": 0.703}, "Na": {"Vzz_1e21_V_per_m2": 0.148, "asymmetry": 0.31, "Vzz_axis": "at 66° to its shortest bond (to Te)", "isotope": "23Na", "quadrupole_coupling_size_MHz": 0.373, "highest_NQR_line_MHz": 0.19}, "Pa": {"Vzz_1e21_V_per_m2": null}, "Te1": {"Vzz_1e21_V_per_m2": -1.47, "asymmetry": 0.24}, "Te2": {"Vzz_1e21_V_per_m2": -1.03, "asymmetry": 0.45}}}, "structure": {"cell": {"a": 7.927, "b": 13.729, "c": 8.459, "beta": 108.14}, "sites": [["K", "2a", 0, 0, 0], ["K", "4g", 0, 0.3406, 0], ["Na", "2d", 0, 0.5, 0.5], ["Pa", "4h", 0, 0.1676, 0.5], ["Te", "4i", 0.2218, 0, 0.7121], ["Te", "8j", 0.2472, 0.325, 0.7156]], "relaxed_in": "r²SCAN+rVV10", "starting_structure": "a calculated one from the Alexandria database"}, "ground_state": {"method": "r²SCAN+rVV10", "program": "dft", "energy_above_hull_meV_per_atom": 0, "magnetic_order": "antiferromagnetic"}, "notes_on_the_results": {"notes": ["In 10²¹ V/m², Vzz comes out as +1.22 (asymmetry 0.58) at Pa. That isn't given as a value, since the f shell may be partly filled, and this calculation can't be relied on for which of its orbitals are filled.", "The remaining notes are on the crystal's structure and ground state.", "The ground state's moments on protactinium are the spins alone, without the orbital moments that spin–orbit coupling brings. The real moments on protactinium, and their order, may be quite different, or they may vanish."]}, "run_times": {"this_property": ["r²SCAN+rVV10 single point with electric field gradients (12 atoms, 100 k-points, spin-polarised): 4.2 min on 16 vCPUs (Intel Xeon)."]}}